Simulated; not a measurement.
{"formula": "PdF3", "space_group": "Pnma", "property": "plasma frequency and Fermi velocity", "method": {"name": "r²SCAN", "program": "The DFT code and BoltzTraP2 26.3.1", "known_error": "In our tests on 28 metals, its plasma frequencies missed the measured ones by 13% in the median and were mostly too high, most of all in the magnets Fe and FeSn, at 1.7 and 2.6 times the measured."}, "notes": ["These are the figures of the magnetic order that is given, and can change much with that order.", "The remaining notes are on the crystal's structure and ground state.", "Without a U, r²SCAN can turn an insulating oxide or halide with moments into a metal.", "r²SCAN can give a metal moments that are too large, or that the real one lacks, and can choose the wrong order."], "caution": "Some of these results are doubtful; see the notes after them.", "structure": {"cell": {"a": 5.515, "b": 7.572, "c": 5.12}, "sites": [["Pd", "4a", 0, 0, 0], ["F", "4c", 0.0359, 0.25, 0.1318], ["F", "8d", 0.1868, 0.0642, 0.6763]], "relaxed_in": "r²SCAN", "starting_structure": "a calculated one from the Alexandria database"}, "values": {"plasma_frequency_eV": null, "rms_fermi_velocity_1e5_m_per_s": null, "resistivity_times_mean_free_path_1e-16_ohm_m2": null, "spin_polarisation_of_current_percent": null}, "ground_state": {"method": "r²SCAN", "program": "dft", "energy_above_hull_meV_per_atom": 27, "magnetic_order": "ferromagnetic"}, "notes_on_the_results": {"notes": ["The sums over the Fermi surface are at 300 K, without spin–orbit coupling. The plasma frequency is Drude's, unscreened. All electrons are taken to have one mean free path λ, which isn't calculated. Correlations that make electrons heavier are left out. The figures below failed a check, so they are only a guide, and aren't given as values.", "The plasma frequency is 2.56 eV along a, 2.50 along c and 2.46 along b, with a root mean square of 2.50. The root-mean-square velocity is 4.71 × 10⁵ m/s.", "The resistivity times λ is 38.1 × 10⁻¹⁶ Ω m² along a, 40.1 along c and 40.2 along b, with a harmonic mean of 39.5.", "The mean plasma frequency is 2.50 eV for the majority spin and 0.00 eV for the minority spin, which add in squares. In these sums the two spins have 0.14 and 0.00 states per eV and atom. With one relaxation time, the current's spin polarisation is 100%, in favour of the majority spin.", "These figures aren't quite converged: between the two densest k-meshes that were used, the lowest, the middle and the highest plasma frequency differ by 0.10, 0.07 and 0.11 eV, and their root mean square by 4%.", "These figures fail our check of the slopes at some points, where the interpolated ones are about 10% too shallow.", "The remaining notes are on the crystal's structure and ground state.", "The crystal lies 27 meV per atom above another structure of this formula, one from our own calculations in space group R-3.", "Another structure of this formula, one from the Materials Project in space group R-3c, lies 8 meV per atom below the crystal."]}, "run_times": {"this_property": ["r²SCAN single point with band energies, 62 runs (16 atoms, 400 k-points, spin-polarised): from 21 s (bands at 320 k-points) to 54 s (bands at 534 k-points) on 16 vCPUs, summing to 40 min.", "BoltzTraP2, band interpolation and Boltzmann transport, 5 runs (16 atoms, 11 bands): from 6 s (72 irreducible k-points) to 69 s (2,808 irreducible k-points) on 4 vCPUs (AMD EPYC), summing to 1.8 min.", "BoltzTraP2, band interpolation and Boltzmann transport, 2 runs (16 atoms, 11 bands): 3.0 min (7,650 irreducible k-points) and 19 min (16,038 irreducible k-points) on 32 vCPUs (Intel Xeon).", "Together these used 22 vCPU-hours."]}}